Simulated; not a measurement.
{"formula": "Ba2MgAu3Al4", "space_group": "P-4m2", "property": "relaxed structure and formation energy", "method": {"name": "r²SCAN", "program": "our DFT code", "known_error": "On alloys and other crystals with few anions or none in our tests, it missed measured formation enthalpies by 0.05 eV per atom and volumes by 1.5% on average. Its competing phases and elements may have used any of our builds. Put on one zero, their energies agreed within 0.13 meV per atom in nine of ten, but about one magnetic run in fifty ended in another state."}, "notes": ["A learned potential took the relaxation's first steps, and DFT finished it. No distortion of lower symmetry was looked for, except any that an order of spins or orbitals brings, so the crystal may be unstable against one.", "The values with spin–orbit coupling rest on a further run, with no atom moved. All the others leave it out. In our tests on six compounds, our DFT code and VASP differed by 0.01 eV per atom on average in the coupling's effect on the formation energy.", "The hull is built from a list of measured and predicted phases of these elements, in the same method. Most of those were relaxed by a learned potential and then loosely by DFT, which in a few left the potential's cell as it was.", "In our tests the cohesive energies of 22 transition metals missed by 0.4 eV per atom on average, and a compound carries its elements' errors in proportion.", "The states at the Fermi level are averaged over about 0.1 eV.", "A label such as Au1 counts that element's sites, in the structure's order.", "The formation energy is relative to bcc Ba, hcp Mg, fcc Au and fcc Al.", "Our list of phases has no other structure of this formula, so none was compared."], "structure": {"cell": {"a": 4.604, "c": 11.037}, "sites": [["Ba", "2g", 0, 0.5, 0.2547], ["Mg", "1a", 0, 0, 0], ["Au", "1b", 0.5, 0.5, 0], ["Au", "2g", 0, 0.5, 0.6186], ["Al", "1c", 0.5, 0.5, 0.5], ["Al", "1d", 0, 0, 0.5], ["Al", "2g", 0, 0.5, 0.8603]], "relaxed_in": "r²SCAN", "before_relaxation": {"source": "a calculated one from the Alexandria database", "space_group": "P-4m2", "cell": {"a": 4.621, "c": 11.125}, "sites": [["Ba", "2g", 0, 0.5, 0.255], ["Mg", "1a", 0, 0, 0], ["Au", "1b", 0.5, 0.5, 0], ["Au", "2g", 0, 0.5, 0.6196], ["Al", "1c", 0.5, 0.5, 0.5], ["Al", "1d", 0, 0, 0.5], ["Al", "2g", 0, 0.5, 0.8597]]}}, "values": {"formation_energy_eV_per_atom": -0.517, "energy_above_hull_meV_per_atom": 88, "cohesive_energy_eV_per_atom": 3.56, "band_gap_eV": 0.0, "states_at_fermi_level_per_eV_per_atom": 0.57, "unenhanced_sommerfeld_coefficient_mJ_per_K2_per_mol_of_atoms": 1.35, "density_g_per_cm3": 7.08, "volume_Å3_per_atom": 23.4, "magnetic_order": "none", "formation_energy_with_spin_orbit_eV_per_atom": -0.54, "band_gap_with_spin_orbit_eV": 0.0, "states_at_fermi_level_with_spin_orbit_per_eV_per_atom": 0.57, "dimensions_of_bonding": 3, "is_polar": false, "nearest_neighbours_Å": {"Au–Al": 2.65, "Mg–Al": 2.77, "Ba–Al": 3.49}, "neighbours": {"Ba": "8 Al (4 at 3.49 and 4 at 3.55 Å), 6 Au (4 at 3.54 and 2 at 3.63 Å) and 2 Mg at 3.63 Å", "Mg": "4 Al at 2.77 Å, 4 Au at 3.26 Å and 4 Ba at 3.63 Å [distorted cuboctahedron]", "Au1": "4 Al at 2.77 Å, 4 Mg at 3.26 Å and 4 Ba at 3.63 Å [distorted cuboctahedron]", "Au2": "5 Al (4 at 2.65 and 1 at 2.67 Å) and 4 Ba at 3.54 Å", "Al1 and Al2": "4 Au at 2.65 Å, 4 Al at 3.26 Å and 4 Ba at 3.55 Å", "Al3": "3 Au (1 at 2.67 and 2 at 2.77 Å), 2 Mg at 2.77 Å and 4 Ba at 3.49 Å"}, "lowest_mixture_of_other_formulas": [{"formula": "BaMgAu2Al2", "space_group": "P-3m1", "share_of_atoms": 0.6, "formation_energy_eV_per_atom": -0.625, "structure_is_from": "Alexandria"}, {"formula": "BaAuAl3", "space_group": "I4mm", "share_of_atoms": 0.25, "formation_energy_eV_per_atom": -0.497, "structure_is_by_analogy": true}, {"formula": "BaAuAl", "space_group": "P2_13", "share_of_atoms": 0.15, "formation_energy_eV_per_atom": -0.702, "structure_is_from": "OQMD"}], "energy_above_that_mixture_meV_per_atom": 88}, "notes_on_the_results": {"notes": ["No lower state came from starting with parallel spins."]}, "run_times": {"relaxation_and_ground_state": ["The learned potential PET-MAD, first guess at the structure, which DFT may not use (10 atoms): 11 s on 4 vCPUs (AMD EPYC).", "Our DFT code, r²SCAN single point, 5 runs (10 atoms): from 11 s (128 k-points, light settings) to 25 s (384 k-points) on 4 vCPUs (AMD EPYC), summing to 88 s.", "Our DFT code, r²SCAN relaxation (10 atoms, 192 k-points, 4 steps): 9 s on 16 vCPUs (AMD EPYC).", "Our DFT code, r²SCAN single point with band energies (10 atoms, 196 k-points, bands at 111 k-points): 14 s on 16 vCPUs (AMD EPYC).", "Our DFT code, r²SCAN single point with density of states (10 atoms, 147 k-points, 1,176-point k-mesh for the density of states): 12 s on 16 vCPUs (AMD EPYC).", "Our DFT code, r²SCAN+SOC single point with density of states (10 atoms, 147 k-points, 1,176-point k-mesh for the density of states): 36 s on 16 vCPUs (AMD EPYC).", "Together these used 26 vCPU-minutes."]}}